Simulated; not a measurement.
{"material": "amorphous SiO₂/largely crystalline HfO₂ with an oxide layer of 50% Mo and 50% Ti", "family": "dipole layers between amorphous silica and largely crystalline hafnia", "design": {"dopant": "Mo", "codopant": "Ti", "share": 50}, "added_cations_1e14_per_cm2": {"Mo": 3.63, "Ti": 3.63}, "method": "Learned potentials made this structure. NEP89 quenched the two films, and PET-MAD relaxed them, and then, with every mass set to 25 u, melted the middle of the stack at 5000 K, held it at 3200 K for 4.5 ps, cooled it to 1400 K in 9 ps and then to 100 K, and relaxed it. r²SCAN at 500 eV (PAW, Γ point, dipole correction) then relaxed it for up to 12 steps, towards 0.12 eV/Å. Atoms tagged 0 stayed where the potentials put them, and those tagged 2 moved as one body. The undoped stacks' and crystalline oxides' values were calculated beforehand in the DFT code, with the same PAW files. A threshold shift is the vacuum step of a blank, which is the same stack with a layer of HfO₂, less this stack's.", "check_against_measurements": "This method missed its check: for six elements, differences between mean shifts were 0.32 V off, where 0.25 was allowed and predicting no change gives 0.44. That supports a large change's direction, and not its size. The other quantities are unchecked. No measured shift was compared for Mo. Measured with Ti alone, in other stacks: about +0.25 V for 1 nm of its oxide (Maeng et al., Applied Physics Letters 96, 082905, 2010).", "limits": "There is no silicon channel, gate metal or fixed charge, and the layer was put at the interface by hand. The potentials have no explicit long-range electrostatics. PET-MAD's energies favour large dipoles more than r²SCAN's do, so it probably exaggerates differences between layers. The slab's free faces can set its gap. The melt's height is fixed by an assumed volume for each oxide, which the added thickness mostly repeats.", "note": "This is one small glass. Its step scatters from glass to glass by 0.6 to 1.2 V, depending on the layer, so only the mean of many is a prediction. A state's shares are as the DFT code divides it among the atoms, and another division would give other shares.", "zero_of_the_shifts": "The blank only adds HfO₂ to HfO₂, which should shift nothing, yet its vacuum step lies 0.26 ± 0.05 V from that of the stack with no layer, for an unknown cause. So the zero of these shifts is unsure by about that much, and those from the blank were mostly more negative than the measured ones.", "threshold_shift_of_all_cells_V": {"mean": -0.268, "standard_error": 0.067, "cells": 127, "mean_from_the_stack_with_no_layer": -0.002}, "left_out_of_the_mean_because": "the gap was under 0.2 eV", "r2SCAN": {"vacuum_step_hafnia_less_silica_eV": -2.531, "slab_gap_eV": 0.02, "highest_filled_state_shares": {"O": 0.96, "Si": 0.04, "Hf": 0.0, "Mo": 0.0, "Ti": 0.0}, "lowest_empty_state_shares": {"O": 0.32, "Si": 0.02, "Hf": 0.01, "Mo": 0.66, "Ti": 0.0}, "threshold_shift_V": 0.854, "largest_force_left_eV_per_angstrom": 0.077, "dopants": {"Mo": {"effective_coordination_number": 4.06, "oxygen_bond_angstrom": 1.807, "share_of_its_oxygens_on_Si": 0.19, "share_of_its_oxygens_on_Hf": 0.5}, "Ti": {"effective_coordination_number": 4.05, "oxygen_bond_angstrom": 1.851, "share_of_its_oxygens_on_Si": 0.35, "share_of_its_oxygens_on_Hf": 0.71}}, "Si_O_Si_bridges": 40, "oxygens_on_one_Si": 16, "O_O_bonds": 0}, "structure_from_the_learned_potentials": {"cell_angstrom": [10.5, 10.5, 30.0], "elements": "O O O O Si O O Si Si Si O O Si O O O O Si Si O O O O O Si Si O Si O O O O O Si Si Si O Si Si Si Si O O O O O O Si O O O O O O O O O O Si Si Si O O Si O O Si O O O Si O O O Hf O O Hf O O O Hf O O Hf O Hf Hf O O O O Hf Hf Hf O O O Hf Hf O O O O O O O Hf Hf Hf Hf O O Hf Hf O O O O Hf O O Hf Hf O Hf O Hf O O O Hf O O O O O O Hf O O O O O O Mo O O O O O O O O Mo O O O O O O O O Ti Mo Ti Ti O O Mo Ti O", "tags": "0100101111100111011011101001101010000000011100100110101000010000011011102121121212222122211211122112222222111111122211111211211212121212222212111111111111111111111111111111", "positions_angstrom": [[6.782, 2.084, 7.553], [9.116, 7.866, 10.955], [2.41, 1.189, 8.35], [6.141, 0.869, 5.313], [5.832, 5.806, 19.762], [6.708, 7.78, 6.582], [5.578, 7.137, 12.328], [0.885, 1.369, 12.395], [8.048, 4.872, 11.644], [6.788, 7.314, 17.456], [6.172, 0.855, 17.084], [4.824, 8.987, 5.434], [7.979, 6.825, 7.0], [5.412, 2.258, 12.258], [4.74, 6.063, 9.97], [6.541, 8.037, 9.97], [10.348, 5.186, 8.235], [2.45, 0.447, 9.804], [8.02, 7.322, 9.855], [9.706, 1.882, 7.956], [1.361, 0.802, 10.992], [1.882, 2.027, 13.554], [7.61, 5.813, 10.391], [5.014, 4.557, 7.75], [4.883, 2.128, 10.622], [10.426, 5.354, 6.62], [1.465, 5.712, 6.168], [8.798, 1.995, 11.482], [2.158, 9.416, 9.38], [2.702, 5.34, 8.446], [8.125, 3.379, 11.034], [10.083, 3.88, 6.063], [1.484, 3.031, 16.053], [9.359, 0.531, 8.79], [7.016, 2.098, 5.94], [4.957, 0.007, 6.041], [5.346, 5.989, 5.492], [6.513, 0.741, 8.41], [1.21, 9.049, 8.073], [5.143, 7.518, 6.101], [9.977, 2.309, 6.409], [4.065, 8.414, 11.016], [0.281, 7.731, 13.128], [1.21, 0.245, 16.06], [9.336, 6.486, 6.124], [7.905, 10.429, 8.429], [3.762, 0.97, 10.573], [2.366, 6.455, 7.318], [0.948, 1.643, 6.074], [5.513, 8.474, 14.469], [6.124, 1.401, 9.859], [7.331, 5.355, 7.189], [10.197, 2.44, 12.181], [8.602, 1.874, 5.6], [4.288, 3.53, 10.039], [1.222, 7.476, 7.864], [6.362, 3.542, 5.54], [3.753, 7.246, 6.964], [2.174, 0.802, 6.754], [5.263, 7.364, 10.713], [5.979, 4.816, 6.47], [10.334, 9.829, 8.349], [5.356, 10.391, 7.639], [4.13, 4.898, 9.066], [1.809, 9.721, 6.726], [9.431, 5.551, 12.2], [6.287, 0.915, 12.885], [3.577, 0.885, 5.934], [9.223, 0.954, 10.336], [7.829, 1.229, 12.534], [9.399, 7.178, 12.43], [8.545, 7.534, 8.319], [7.609, 5.651, 22.86], [7.023, 3.171, 15.314], [2.357, 6.77, 23.157], [2.494, 6.925, 20.99], [6.054, 0.75, 14.458], [9.359, 1.518, 23.158], [0.099, 1.749, 18.898], [7.607, 8.177, 22.668], [2.074, 4.14, 20.208], [4.107, 4.186, 24.257], [4.099, 2.93, 22.674], [5.858, 8.143, 24.62], [2.357, 1.521, 23.158], [7.205, 4.937, 19.9], [5.859, 6.769, 23.152], [4.107, 9.436, 24.255], [2.36, 5.336, 24.687], [1.693, 8.224, 15.952], [7.417, 2.25, 18.809], [0.604, 8.177, 22.671], [7.687, 8.628, 20.529], [2.571, 9.643, 17.648], [3.894, 3.08, 20.578], [5.861, 5.335, 24.68], [0.606, 2.927, 22.676], [9.556, 9.499, 20.603], [5.914, 0.634, 19.174], [5.858, 1.519, 23.157], [9.358, 2.891, 24.628], [2.355, 8.143, 24.626], [5.858, 0.083, 24.683], [2.359, 0.085, 24.684], [4.107, 0.404, 22.865], [7.607, 2.927, 22.673], [4.465, 4.997, 20.054], [9.286, 5.87, 19.357], [7.809, 3.042, 20.569], [0.608, 2.714, 20.529], [3.984, 8.629, 20.479], [2.584, 1.344, 17.686], [2.69, 6.514, 14.019], [0.607, 9.432, 24.255], [7.608, 9.431, 24.254], [9.358, 0.082, 24.685], [7.966, 7.399, 18.673], [5.836, 9.593, 20.689], [5.897, 7.037, 20.852], [6.552, 6.708, 14.193], [9.123, 6.94, 21.001], [7.608, 0.402, 22.866], [2.354, 5.894, 19.158], [7.822, 2.038, 16.826], [9.357, 8.14, 24.623], [0.778, 8.488, 20.554], [4.305, 2.74, 15.711], [7.609, 4.185, 24.253], [5.838, 2.01, 20.912], [9.357, 5.334, 24.682], [3.116, 4.532, 17.676], [0.608, 4.184, 24.26], [2.403, 1.793, 21.03], [5.857, 2.894, 24.625], [4.578, 2.502, 18.711], [0.608, 0.4, 22.865], [0.61, 5.649, 22.866], [2.356, 2.894, 24.63], [9.36, 6.768, 23.153], [4.099, 8.179, 22.671], [9.283, 1.752, 21.091], [4.107, 5.653, 22.866], [6.195, 8.772, 17.169], [0.614, 4.954, 17.952], [6.995, 4.818, 12.931], [3.435, 2.823, 17.204], [5.684, 6.394, 18.26], [0.184, 0.352, 13.545], [9.598, 4.164, 20.326], [3.086, 7.817, 18.669], [9.692, 2.387, 15.455], [0.718, 9.576, 18.632], [3.851, 9.965, 16.117], [8.816, 3.946, 17.31], [0.708, 1.46, 14.993], [4.113, 10.128, 18.938], [0.541, 6.869, 19.3], [7.73, 10.213, 19.243], [10.296, 5.336, 15.316], [5.223, 5.178, 14.7], [7.264, 6.644, 16.095], [2.846, 9.198, 13.468], [8.201, 7.482, 13.446], [5.829, 3.672, 14.16], [10.433, 4.149, 16.501], [5.556, 9.953, 15.846], [9.672, 0.182, 18.806], [5.673, 10.12, 12.176], [2.36, 9.568, 20.932], [1.794, 7.92, 14.212], [4.586, 8.811, 12.742], [9.037, 0.48, 17.138]]}, "structure_after_r2SCAN": {"cell_angstrom": [10.5, 10.5, 30.0], "elements": "O O O O Si O O Si Si Si O O Si O O O O Si Si O O O O O Si Si O Si O O O O O Si Si Si O Si Si Si Si O O O O O O Si O O O O O O O O O O Si Si Si O O Si O O Si O O O Si O O O Hf O O Hf O O O Hf O O Hf O Hf Hf O O O O Hf Hf Hf O O O Hf Hf O O O O O O O Hf Hf Hf Hf O O Hf Hf O O O O Hf O O Hf Hf O Hf O Hf O O O Hf O O O O O O Hf O O O O O O Mo O O O O O O O O Mo O O O O O O O O Ti Mo Ti Ti O O Mo Ti O", "tags": "0100101111100111011011101001101010000000011100100110101000010000011011102121121212222122211211122112222222111111122211111211211212121212222212111111111111111111111111111111", "positions_angstrom": [[6.782, 2.084, 7.553], [9.134, 7.972, 10.875], [2.41, 1.189, 8.35], [6.141, 0.869, 5.313], [5.855, 6.008, 19.47], [6.708, 7.78, 6.582], [5.607, 7.238, 12.216], [0.891, 1.472, 12.267], [8.099, 4.954, 11.515], [6.836, 7.507, 17.223], [6.222, 1.049, 16.841], [4.824, 8.987, 5.434], [7.979, 6.825, 7.0], [5.431, 2.331, 12.185], [4.742, 6.093, 9.938], [6.537, 8.131, 9.882], [10.348, 5.186, 8.235], [2.464, 0.432, 9.78], [8.013, 7.416, 9.823], [9.706, 1.882, 7.956], [1.344, 0.806, 10.906], [1.925, 2.101, 13.389], [7.586, 5.921, 10.331], [5.014, 4.557, 7.75], [4.864, 2.146, 10.584], [10.426, 5.354, 6.62], [1.465, 5.712, 6.168], [8.864, 2.135, 11.361], [2.179, 9.4, 9.365], [2.702, 5.34, 8.446], [8.167, 3.486, 10.855], [10.083, 3.88, 6.063], [1.538, 3.223, 15.818], [9.359, 0.531, 8.79], [7.016, 2.098, 5.94], [4.957, 0.007, 6.041], [5.346, 5.989, 5.492], [6.513, 0.741, 8.41], [1.21, 9.049, 8.073], [5.143, 7.518, 6.101], [9.977, 2.309, 6.409], [4.111, 8.514, 10.914], [0.376, 7.79, 12.957], [1.223, 0.339, 15.889], [9.336, 6.486, 6.124], [7.905, 10.429, 8.429], [3.759, 0.975, 10.578], [2.366, 6.455, 7.318], [0.948, 1.643, 6.074], [5.59, 8.587, 14.318], [6.11, 1.429, 9.836], [7.331, 5.355, 7.189], [10.281, 2.612, 11.983], [8.602, 1.874, 5.6], [4.257, 3.545, 10.032], [1.222, 7.476, 7.864], [6.362, 3.542, 5.54], [3.753, 7.246, 6.964], [2.174, 0.802, 6.754], [5.271, 7.429, 10.608], [5.979, 4.816, 6.47], [10.334, 9.829, 8.349], [5.356, 10.391, 7.639], [4.13, 4.898, 9.066], [1.809, 9.721, 6.726], [9.486, 5.626, 12.06], [6.389, 1.026, 12.751], [3.577, 0.885, 5.934], [9.218, 0.969, 10.325], [7.907, 1.451, 12.475], [9.474, 7.249, 12.309], [8.545, 7.534, 8.319], [7.635, 5.882, 22.525], [7.03, 3.326, 15.076], [2.383, 7.001, 22.821], [2.485, 7.143, 20.666], [6.181, 0.835, 14.314], [9.385, 1.749, 22.822], [0.123, 1.999, 18.553], [7.633, 8.408, 22.332], [2.116, 4.371, 19.898], [4.133, 4.417, 23.921], [4.125, 3.161, 22.338], [5.883, 8.374, 24.284], [2.383, 1.752, 22.823], [7.228, 5.15, 19.605], [5.885, 7.0, 22.816], [4.132, 9.666, 23.919], [2.386, 5.567, 24.351], [1.739, 8.308, 15.792], [7.46, 2.459, 18.519], [0.63, 8.407, 22.335], [7.737, 8.849, 20.215], [2.607, 9.841, 17.354], [3.923, 3.298, 20.243], [5.886, 5.566, 24.345], [0.631, 3.158, 22.34], [9.594, 9.718, 20.317], [5.944, 0.844, 18.888], [5.884, 1.75, 22.821], [9.384, 3.122, 24.293], [2.381, 8.374, 24.291], [5.883, 0.314, 24.348], [2.384, 0.316, 24.349], [4.133, 0.635, 22.529], [7.633, 3.158, 22.337], [4.489, 5.209, 19.765], [9.348, 6.071, 19.018], [7.839, 3.275, 20.253], [0.642, 2.956, 20.186], [4.015, 8.847, 20.163], [2.65, 1.548, 17.396], [2.738, 6.532, 13.932], [0.633, 9.663, 23.92], [7.634, 9.662, 23.918], [9.384, 0.312, 24.349], [8.011, 7.609, 18.415], [5.878, 9.795, 20.387], [5.916, 7.242, 20.549], [6.617, 6.829, 14.029], [9.203, 7.151, 20.674], [7.634, 0.633, 22.531], [2.367, 6.105, 18.809], [7.884, 2.244, 16.554], [9.383, 8.371, 24.287], [0.813, 8.693, 20.221], [4.355, 2.882, 15.393], [7.635, 4.416, 23.918], [5.867, 2.231, 20.607], [9.382, 5.565, 24.347], [3.181, 4.748, 17.348], [0.634, 4.414, 23.924], [2.419, 2.021, 20.694], [5.882, 3.125, 24.289], [4.614, 2.735, 18.395], [0.634, 0.631, 22.53], [0.636, 5.88, 22.531], [2.382, 3.125, 24.294], [9.386, 6.999, 22.818], [4.125, 8.41, 22.335], [9.324, 1.976, 20.754], [4.133, 5.884, 22.53], [6.24, 8.967, 16.997], [0.674, 5.092, 17.72], [7.038, 4.914, 12.785], [3.457, 3.03, 16.87], [5.71, 6.585, 17.972], [0.136, 0.511, 13.4], [9.623, 4.391, 20.021], [3.143, 8.019, 18.369], [9.721, 2.632, 15.279], [0.762, 9.807, 18.371], [3.892, 10.144, 15.84], [8.828, 4.205, 17.047], [0.747, 1.594, 14.854], [4.144, 10.347, 18.652], [0.572, 7.106, 18.915], [7.775, 10.447, 18.971], [10.399, 5.565, 15.092], [5.252, 5.343, 14.533], [7.362, 6.813, 15.901], [2.917, 9.237, 13.33], [8.295, 7.562, 13.337], [5.809, 3.828, 13.962], [10.463, 4.33, 16.237], [5.614, 10.115, 15.656], [9.707, 0.406, 18.525], [5.825, 10.214, 12.034], [2.391, 9.776, 20.628], [1.863, 7.958, 14.066], [4.67, 8.947, 12.615], [9.068, 0.644, 16.863]]}, "run_times": ["melt and quench of 2 cells with the learned potential PET-MAD, 64 runs (172 atoms): 2,129 to 6,232 s each on 4 vCPUs (AMD EPYC, Intel Xeon).", "r²SCAN relaxation, 128 runs (172 atoms): 163 to 1,168 s each on 16 vCPUs (AMD EPYC, Intel Xeon).", "HSE06 single point, 4 runs (172 atoms): 788 to 1,011 s each on 16 vCPUs (AMD EPYC)."]}